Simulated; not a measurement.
{"formula": "Sr4ZnIr3O12", "space_group": "P-1", "property": "Mössbauer parameters", "of": {"nucleus": "193Ir"}, "method": {"name": "r²SCAN", "program": "dft", "known_error": "These runs use the DFT code's usual PAW data, as the ground state did."}, "notes": ["The hyperfine field rests on the calculated magnetic order, leaves out its orbital and dipolar parts, which can be as large, and isn't given as a value. It has hardly been tested at this nucleus, and may be several times off.", "Spin–orbit coupling is left out, which can move the gradients at and beside Ir. In our tests it moved some heavy elements' by next to nothing, and Bi's in Bi₂Se₃ by over half.", "The gradients are those of the magnetic state, whose order, uneven filling of the orbitals or slight distortion can give a site a gradient or an asymmetry that the structure's symmetry forbids.", "The gradient at Ir depends on how its open d shell is filled, which spin–orbit coupling, left out here, can change. In our tests on four salts of Fe with nearly degenerate d orbitals, the splittings were mostly 1.6 to 3 times too large.", "The remaining notes are on the crystal's structure and ground state.", "Without a U, r²SCAN can turn an insulating oxide or halide with moments into a metal.", "The magnetic orders were compared without spin–orbit coupling, which is strong on Ir, and can change which is lowest.", "r²SCAN can give a metal moments that are too large, or that the real one lacks, and can choose the wrong order."], "structure": {"cell": {"a": 5.622, "b": 5.577, "c": 7.848, "alpha": 89.3, "beta": 89.86, "gamma": 89.95}, "sites": [["Sr", "2i", 0.0052, 0.5235, 0.7591], ["Sr", "2i", 0.5028, 0.0203, 0.7591], ["Zn", "1a", 0, 0, 0], ["Ir", "1b", 0, 0, 0.5], ["Ir", "1e", 0.5, 0.5, 0], ["Ir", "1h", 0.5, 0.5, 0.5], ["O", "2i", 0.0494, 0.0045, 0.2583], ["O", "2i", 0.1943, 0.3038, 0.525], ["O", "2i", 0.2426, 0.2716, 0.9748], ["O", "2i", 0.2737, 0.7593, 0.9718], ["O", "2i", 0.3024, 0.8057, 0.5294], ["O", "2i", 0.439, 0.508, 0.2486]], "relaxed_in": "r²SCAN", "starting_structure": "a calculated one from the Materials Project"}, "values": {"sites": {"Ir1": {"isomer_shift_mm_per_s": -0.54, "quadrupole_splitting_mm_per_s": -1.46, "Vzz_1e21_V_per_m2": -9.4, "asymmetry": 0.15, "Vzz_axis": "at 19° to its shortest bond (to O)", "contact_hyperfine_field_T": null}, "Ir2": {"isomer_shift_mm_per_s": -0.01, "quadrupole_splitting_mm_per_s": 2.32, "Vzz_1e21_V_per_m2": 15.0, "asymmetry": 0.15, "Vzz_axis": "towards a neighbouring O", "contact_hyperfine_field_T": null}, "Ir3": {"isomer_shift_mm_per_s": -1.58, "quadrupole_splitting_mm_per_s": 1.83, "Vzz_1e21_V_per_m2": 11.7, "asymmetry": 0.29, "Vzz_axis": "towards a neighbouring O", "contact_hyperfine_field_T": null}}, "mean_isomer_shift_mm_per_s": -0.71}, "ground_state": {"method": "r²SCAN", "program": "dft", "energy_above_hull_meV_per_atom": 25, "magnetic_order": "ferromagnetic"}, "notes_on_the_results": {"notes": ["The parameters are for atoms at rest. Velocities are for the γ ray of 73 keV. The splitting has the sign of eQVzz, for the ground level's tabulated quadrupole moment Q of +751 mb (Stone, IAEA, INDC(NDS)-0833, 2021). A site's number counts its element's sites in the structure's order.", "At Ir1 the calculation gives a contact hyperfine field of −58.3 T, counted as positive along the crystal's net spin moment.", "At Ir2 the calculation gives a contact hyperfine field of −61.6 T, counted as positive along the crystal's net spin moment.", "At Ir3 the calculation gives a contact hyperfine field of −26.0 T, counted as positive along the crystal's net spin moment.", "By Löwdin's projections in the DFT code, Ir1's d orbitals hold 6.83 electrons, and dxy + dx²−y² − (dxz + dyz)/2 − dz² is +0.26, with z along the axis of Vzz; Ir2's d orbitals hold 6.72 electrons, and dxy + dx²−y² − (dxz + dyz)/2 − dz² is −0.11, with z along the axis of Vzz; Ir3's d orbitals hold 7.06 electrons, and dxy + dx²−y² − (dxz + dyz)/2 − dz² is +0.19, with z along the axis of Vzz. These counts move charge from anions to cations, so they compare only between sites with like neighbours, and to about 0.03 electron. A positive imbalance makes Vzz more positive, but uneven p orbitals, which aren't counted, often outweigh it.", "The isomer shift is against Ir metal, from the density at the nucleus by a straight line that is fitted to the measured shifts of 7 sites. So few sites make the known error itself unsure, and five of them are complex ions, which we calculated in salts of our own choice.", "The remaining notes are on the crystal's structure and ground state.", "Spin–orbit coupling takes the ground state's density of states at the Fermi level from 0.15 to 0.36 per eV per atom."]}, "run_times": {"this_property": ["r²SCAN single point with electric field gradients (20 atoms, 768 k-points, spin-polarised): 3.4 min on 16 vCPUs (Intel Xeon).", "r²SCAN single point with electric field gradients on a coarser k-mesh as a check (20 atoms, 350 k-points, spin-polarised): 1.8 min on 16 vCPUs (Intel Xeon).", "r²SCAN single point (20 atoms, 392 k-points, spin-polarised): 2.2 min on 16 vCPUs (AMD EPYC).", "Together these used 2.0 vCPU-hours."]}}